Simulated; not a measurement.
{"formula": "MgCd2Se2S", "space_group": "Cmc2_1", "property": "doping limits", "method": {"name": "r²SCAN+rVV10 supercells of the charged native defects, at one k-point, corrected for their size, and set against HSE06's band edges", "program": "VASP 6.6.1, with our DFT code for the band edges and the permittivity, and pydefect 0.10.1 for the correction", "known_error": "Where two crystals' limits differed by 0.75 eV or more, the one with the lower value had reached the higher measured carrier density in 26 of 26 p-type pairs, mostly against three oxides, and 36 of 47 n-type ones, and in wide gaps the limits can be too hopeful by 0.7 eV or more."}, "notes": ["The limits are from vacancies of Mg, Cd, Se and S; interstitial Mg, Cd, Se and S; the antisites S on Mg, S on Cd, Se on Mg, Se on Cd, Mg on S, Mg on Se, Cd on S and Cd on Se. Net charges are in brackets, with any spin. With its electrons paired, each is taken at its usual charges, or, if it has none, at growing charges of both signs, up to one that is too great for it, and beyond 4 only as far as its ions' full charges lead. Unpaired electrons are tried where one of those states has a level for them. A listed state needn't be the defect's stable one anywhere in the gap, and at a high charge may include carriers that the host traps beside it. The supercell has 48 atoms, and its images lie 10.0 Å apart. There, at one mean-value k-point, away from Γ, VASP relaxed 101 defect structures with PBEsol, and then, with r²SCAN+rVV10, each defect's best at each charge that it held. A relaxation stops, often at its first step in the second functional, once it is predicted to gain under 4 meV more in the first or 8 meV in the second, and that gain is counted. One that runs out of steps may have up to 50 meV left. The size correction (after Kumagai and Oba) uses a static permittivity of 8.1 to 8.7 by axis.", "A limit is the Fermi level at which the first of these native defects costs nothing, and says nothing of whether a dopant dissolves or is shallow.", "The remaining notes are on the crystal's structure and ground state.", "The gap in r²SCAN+rVV10 is typically 20 to 30% too narrow, by our tests."], "structure": {"cell": {"a": 12.679, "b": 7.286, "c": 6.844}, "sites": [["Mg", "4a", 0, 0.153, 0], ["Cd", "8b", 0.1608, 0.3266, 0.4818], ["Se", "8b", 0.1607, 0.327, 0.869], ["S", "4a", 0, 0.1538, 0.3571]], "relaxed_in": "r²SCAN+rVV10", "starting_structure": "a calculated one from the Alexandria database"}, "values": {"host_band_gap_eV": 2.46, "p_type_limit_above_valence_band_eV": 0.03, "n_type_limit_below_conduction_band_eV": -0.55, "growth_for_these_limits": "the best for each doping"}, "ground_state": {"method": "r²SCAN+rVV10", "program": "our DFT code", "energy_above_hull_meV_per_atom": 42, "magnetic_order": "none"}, "notes_on_the_results": {"notes": ["Aligned by the mean electrostatic potential, HSE06's valence-band top lies 0.32 eV below r²SCAN+rVV10's, and its conduction-band bottom 0.19 eV above r²SCAN+rVV10's, whose gap is 1.95 eV with the supercell's settings. The chemical potentials are bounded by the crystal's competing phases, calculated in our DFT code with r²SCAN+rVV10 at 0 K. Any lower form of its own formula is ignored. These energies put the crystal 42 meV per atom above its competing phases of other formulas, so it is taken as level with them, which narrows the chemical potentials' range or fixes them.", "p-type limit: 0.03 eV, counted from the valence-band top into the gap. With the Fermi level there, interstitial Cd (2+) costs nothing. The mean of this limit and that from DD-RSH-CAM's edge is too near zero to tell whether p-type doping is hindered. This is with chemical potentials, counted from the elements at 0 K, of −3.28 eV for Mg, −1.45 eV for Cd, 0.00 eV for Se and −0.12 eV for S, in equilibrium with elemental Se, solid CdSe from the Materials Project, solid MgS from the Materials Project and solid CdS from the Materials Project.", "In that growth, with the Fermi level at the valence-band top, the formation energies, in the order in which the donors would pin it, are −0.06 eV for interstitial Cd (2+), 0.15 eV for interstitial Mg (2+), 0.24 eV for Se on Mg (2+), 0.47 eV for Se on Cd (2+), 0.68 eV for the Se vacancy (2+), 2.02 eV for Cd on S (4+), 1.03 eV for S on Mg (2+), 2.15 eV for Mg on Se (4+), 1.09 eV for the S vacancy (2+), 2.30 eV for Mg on S (4+), 1.26 eV for S on Cd (2+), 0.70 eV for Se on Mg (+, spin 1/2), 3.18 eV for Cd on Se (4+), 0.80 eV for Se on Cd (+, spin 1/2), 2.41 eV for Cd on S (3+, spin 1/2), 2.69 eV for Cd on Se (3+, spin 1/2), 3.05 eV for Mg on Se (3+, spin 1/2), 3.12 eV for Mg on S (3+, spin 1/2), 2.25 eV for Cd on S (2+), 2.32 eV for Cd on Se (2+), 1.32 eV for S on Mg (+, spin 1/2), 1.52 eV for S on Cd (+, spin 1/2), 3.23 eV for Mg on Se (2+), 3.23 eV for Mg on S (2+), 1.74 eV for interstitial Cd (+, spin 1/2), 2.33 eV for the Se vacancy (+, spin 1/2), 3.97 eV for Cd on Se (+, spin 1/2) and 4.07 eV for Cd on S (+, spin 1/2). Where a defect costs more at a greater charge, by these energies it never takes that charge with the Fermi level in the gap. Interstitial Cd (2+) has 1 S at 2.68 Å, 4 Se at 2.75 to 2.97 Å, 1 Mg at 2.98 Å and 2 Cd at 3.02 Å.", "n-type limit: −0.55 eV, counted from the conduction-band bottom into the gap, and so inside the band. Only with the Fermi level there would the Mg vacancy (2−) and the Cd vacancy (2−) cost nothing. This is with chemical potentials, counted from the elements at 0 K, of −1.56 eV for Mg, 0.00 eV for Cd, −1.45 eV for Se and −1.84 eV for S, in equilibrium with elemental Cd, solid CdSe from the Materials Project and solid MgS from the Materials Project.", "In that growth, with the Fermi level at the conduction-band bottom, the formation energies, in the order in which the acceptors would pin it, are 1.10 eV for the Mg vacancy (2−), 1.10 eV for the Cd vacancy (2−), 2.37 eV for the Se vacancy (2−), 2.56 eV for the S vacancy (2−), 2.83 eV for interstitial S (2−), 2.92 eV for interstitial Se (2−), 3.50 eV for Cd on Se (2−), 3.65 eV for Se on Mg (2−), 3.82 eV for Cd on S (2−), 3.85 eV for S on Mg (2−), 1.95 eV for the Se vacancy (−, spin 1/2), 1.95 eV for the S vacancy (−, spin 1/2), 8.06 eV for Mg on Se (4−), 6.55 eV for Mg on Se (3−, spin 1/2), 4.50 eV for Mg on Se (2−), 2.45 eV for the Cd vacancy (−, spin 1/2), 2.78 eV for the Mg vacancy (−, spin 1/2), 5.59 eV for Mg on S (2−), 2.97 eV for Cd on Se (−, spin 1/2), 3.29 eV for Cd on S (−, spin 1/2), 3.38 eV for interstitial Se (−, spin 1/2), 3.48 eV for interstitial S (−, spin 1/2), 4.03 eV for Se on Mg (−, spin 1/2), 4.06 eV for Mg on Se (−, spin 1/2), 4.52 eV for S on Mg (−, spin 1/2) and 4.61 eV for Mg on S (−, spin 1/2). Where a defect costs more at a greater charge, by these energies it never takes that charge with the Fermi level in the gap. Around the Mg vacancy (2−), its 2 nearest S (at first 2.44 Å away) move about 0.05 Å inwards, and its 2 nearest Se (at first 2.56 Å away) move about 0.25 Å inwards.", "HSE06 often falls short in a gap this wide. DD-RSH-CAM, a hybrid whose exact exchange follows the crystal's screening in r²SCAN, puts the band edges 3.1 eV apart, by our DFT code and without spin–orbit coupling. With its edges in place of HSE06's, the same defects would give a p-type limit of 0.40 eV and an n-type limit of −0.26 eV. In our tests on four oxides and nitrides, published n-type limits lay within about 0.2 eV of DD-RSH-CAM's, and three p-type ones between the two hybrids'.", "S on Mg (4+), S on Mg (3+), S on Cd (4+), S on Cd (3+), Se on Mg (4+), Se on Mg (3+), Se on Cd (4+) and Se on Cd (3+) are left out, since each doesn't hold that charge here, and takes electrons from the valence band or from distant atoms. S on Mg (4−), S on Mg (3−), Se on Mg (4−), Se on Mg (3−), Mg on S (4−), Mg on S (3−), Cd on S (4−), Cd on S (3−), Cd on Se (4−) and Cd on Se (3−) are left out, since each doesn't hold that charge here, and gives electrons to the conduction band or to distant atoms. Whether a defect holds a charge was tested only in PBEsol or r²SCAN, so a state that is left out might be held with the Fermi level between r²SCAN's band edge and HSE06's. Both limits lie beyond r²SCAN's own band edges, so such a state could pin the Fermi level sooner. A hole or an electron in a wide orbital that is made of a band's own states is taken to move with that band's edge from r²SCAN to HSE06. The formation energies above include that change, which is 0.32 eV for the Mg vacancy (−, spin 1/2), 0.39 eV for Mg on S (2−), 0.19 eV for Mg on S (−, spin 1/2), 0.39 eV for Mg on Se (4−) and 0.39 eV for Mg on Se (3−, spin 1/2)."]}, "run_times": {"this_property": ["Our DFT code, r²SCAN single point, 2 runs (12 atoms): 14 s (36 k-points) and 30 s (120 k-points) on 4 vCPUs (AMD EPYC).", "Our DFT code, r²SCAN single point with band energies, 2 runs (12 atoms, 36 k-points): 13 s (bands at 4 k-points) and 38 s (bands at 55 k-points) on 4 vCPUs (AMD EPYC).", "Our DFT code, HSE06 single point with band energies (12 atoms, 36 k-points, bands at 1 k-point): 86 s on 16 vCPUs (AMD EPYC).", "Our DFT code, r²SCAN single point with band energies (12 atoms, 64 k-points, bands at 4 k-points): 12 s on 4 vCPUs (AMD EPYC 9R45).", "Our DFT code, r²SCAN DFPT Γ-point phonons, permittivity and Born charges with their ground state (12 atoms, 60 k-points, 5×5×5 k-mesh for the density and further k-points of its own for the field's response): 7.2 min on 4 vCPUs (Intel Xeon 6975P-C).", "pydefect, finite-size charge corrections, 156 runs: 2 to 3 s each on 4 vCPUs (AMD EPYC), summing to 7.0 min.", "Our DFT code, r²SCAN DFPT permittivity and Born charges with their ground state (12 atoms, 60 k-points, 5×5×5 k-mesh for the density and further k-points of its own for the field's response): 70 s on 16 vCPUs (AMD EPYC).", "Our DFT code, RPA@r²SCAN dielectric matrix at one q-point with its ground state (12 atoms, 4 k-points, 1,319 empty bands, 150 eV screening cutoff): 55 s on 16 vCPUs (AMD EPYC).", "Our DFT code, DD-RSH-CAM single point (12 atoms, 36 k-points): 1.8 min on 16 vCPUs (AMD EPYC).", "Our DFT code, DD-RSH-CAM's screened stand-in single point with band energies (12 atoms, 36 k-points, bands at 1 k-point): 1.8 min on 16 vCPUs (AMD EPYC).", "Its runs, timed or not, include those on the perfect crystal, and any on an element, but not those behind its hull of competing phases."]}}